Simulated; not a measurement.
{"formula": "Sc5In2Ga2", "space_group": "Cmce", "property": "magnetic ground state among collinear orders", "method": {"name": "r²SCAN", "program": "dft", "known_error": "On metals with no moment on V to Ni or in an f shell in our tests, it told rightly whether a magnet has a net moment or is an antiferromagnet in 4 of 7, gave moments to 7 of 18 that have no magnetic order, and made weak magnets' moments several times too large. Its competing phases and elements may have used any of our builds. Put on one zero, their energies agreed within 0.13 meV per atom in nine of ten, but about one magnetic run in fifty ended in another state."}, "notes": ["The moments are spins alone, and a site's is that within a sphere whose radius is about 0.4 of its atom's shortest bond.", "A label such as Sc1 counts that element's sites, in the structure's order.", "The polarisation is averaged over about 0.1 eV."], "caution": "Some of these results are doubtful; see the notes after them.", "structure": {"cell": {"a": 15.057, "b": 7.353, "c": 7.18}, "sites": [["Sc", "4a", 0, 0, 0], ["Sc", "16g", 0.1264, 0.1846, 0.3208], ["In", "8d", 0.2211, 0, 0], ["Ga", "8f", 0, 0.1208, 0.6231]], "relaxed_in": "r²SCAN", "starting_structure": "a calculated one from the Alexandria database"}, "values": {"magnetic_order": "ferromagnetic", "kind_of_order_is_decided_in_this_method": false, "net_moment_μB_per_formula_unit": 0.51, "magnetisation_T": 0.03, "site_moments_μB": {"Sc1": 0.09, "Sc2": 0.05}, "spin_polarisation_at_fermi_level_percent": 22, "list_of_orders": [{"order": "parallel spins", "energy_meV_per_magnetic_atom": 0}, {"order": "no moments", "energy_meV_per_magnetic_atom": 1.0}]}, "ground_state": {"method": "r²SCAN", "program": "dft", "energy_above_hull_meV_per_atom": 57}, "notes_on_the_results": {"notes": ["By their coarse meshes of k-points, the list's energies can be several meV off.", "The magnetic order is undecided, since the lowest states are too close to rank with confidence. One of them has no moments, and the values are for another. DFT often gives a metal weak moments that the real one lacks, so this one's may not be real.", "No state is clearly lower than this one, of those found from eight collinear starts. The list's distances and energies, per Sc, are from rougher runs with fewer k-points, on the structure relaxed from parallel spins. With the full k-points, and relaxed only where that promised a gain, the best other state lies 0.8 meV per Sc higher. One rougher run, whose opposed spins are slight within the atomic spheres, ended 0.6 meV per Sc above parallel spins, and isn't counted among the other states."]}}